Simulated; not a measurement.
{"formula": "Hg2SnS2Br2", "space_group": "P2_1/c", "property": "effective masses", "method": {"name": "r²SCAN+rVV10 without spin–orbit coupling or phonons, as the bare bands' conductivity masses, averaged over each edge's carriers at 300 K", "program": "The DFT code and BoltzTraP2 26.3.1", "known_error": "In our tests against HSE06 with spin–orbit coupling, r²SCAN's mean masses were 8% off for the electrons of 12 semiconductors and 13% off for the holes of nine, which were mostly too light."}, "notes": ["A carrier's mass is the harmonic mean over directions.", "The distance to the next band is the least at one k-point, among the states within 0.1 eV of the edge.", "Spin–orbit coupling on its heavy atoms can change the masses markedly.", "Coordinates of k are in the reciprocal axes of the conventional cell.", "The remaining notes are on the crystal's structure and ground state.", "The gap in r²SCAN+rVV10 is typically 20 to 30% too narrow, by our tests."], "caution": "The crystal's structure or ground state is in some doubt; see the notes after the results.", "values": {"electron_mass_mₑ": 0.64, "electron_masses_by_direction_mₑ": {"at 10° from the normal to the bc plane": 0.32, "along b": 1.1, "at 10° from c": 1.6}, "electron_density_of_states_mass_mₑ": 1.3, "effective_density_of_conduction_states_at_300_K_per_cm3": 3.6e+19, "conduction_bottom_at": "near k = (0, 0.23, 0)", "distance_to_the_next_conduction_band_eV": 0.0, "hole_mass_mₑ": 1.9, "hole_masses_by_direction_mₑ": {"along b": 1.2, "at 15° from the normal to the bc plane": 1.9, "at 15° from c": 3.7}, "hole_density_of_states_mass_mₑ": 3.5, "effective_density_of_valence_states_at_300_K_per_cm3": 1.6e+20, "valence_top_at": "near k = (0.5, 0.3, 0)", "distance_to_the_next_valence_band_eV": 0.0}, "structure": {"cell": {"a": 9.296, "b": 8.065, "c": 12.506, "beta": 123.79}, "sites": [["Hg", "4e", 0.0845, 0.1806, 0.1249], ["Hg", "4e", 0.2643, 0.0567, 0.8898], ["Sn", "4e", 0.3555, 0.5859, 0.0791], ["S", "4e", 0.2027, 0.5844, 0.5254], ["S", "4e", 0.3543, 0.1889, 0.7678], ["Br", "4e", 0.0535, 0.1084, 0.3795], ["Br", "4e", 0.3956, 0.6744, 0.8786]], "relaxed_in": "r²SCAN+rVV10", "starting_structure": "a calculated one from the Materials Project"}, "ground_state": {"method": "r²SCAN+rVV10", "program": "dft", "energy_above_hull_meV_per_atom": 8, "magnetic_order": "none"}, "notes_on_the_results": {"notes": ["The remaining notes are on the crystal's structure and ground state.", "Learned potentials relaxed some other structures of this formula and put them higher, and DFT didn't calculate them, so one may still be lower."]}, "run_times": {"this_property": ["r²SCAN+rVV10 single point with band energies, 7 runs (28 atoms, 18 k-points): from 9 s (bands at 1 k-point) to 1.9 min (bands at 320 k-points) on 16 vCPUs (AMD EPYC), summing to 7.0 min.", "BoltzTraP2, band interpolation and Boltzmann transport (28 atoms, 8 bands, 680 irreducible k-points): 14 s on 4 vCPUs (AMD EPYC).", "Together these used 1.9 vCPU-hours."]}}